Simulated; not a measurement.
{"formula": "Sc4TiAu5", "space_group": "P4/mmm", "property": "magnetic ground state among collinear orders", "method": {"name": "r²SCAN", "program": "dft", "known_error": "On metals with no moment on V to Ni or in an f shell in our tests, it told rightly whether a magnet has a net moment or is an antiferromagnet in 4 of 7, gave moments to 7 of 18 that have no magnetic order, and made weak magnets' moments several times too large. Its competing phases and elements may have used any of our builds. Put on one zero, their energies agreed within 0.13 meV per atom in nine of ten, but about one magnetic run in fifty ended in another state."}, "notes": ["The moments are spins alone, and a site's is that within a sphere whose radius is about 0.4 of its atom's shortest bond.", "A label such as Sc1 counts that element's sites, in the structure's order.", "The values with spin–orbit coupling rest on a further run, with no atom moved and the spins started along c. All the others leave it out.", "The polarisation is averaged over about 0.1 eV.", "r²SCAN can give a metal moments that are too large, or that the real one lacks, and can choose the wrong order."], "caution": "Some of these results are doubtful; see the notes after them.", "structure": {"cell": {"a": 3.379, "c": 16.598}, "sites": [["Sc", "2g", 0, 0, 0.1932], ["Sc", "2g", 0, 0, 0.3979], ["Ti", "1a", 0, 0, 0], ["Au", "1d", 0.5, 0.5, 0.5], ["Au", "2h", 0.5, 0.5, 0.0946], ["Au", "2h", 0.5, 0.5, 0.2964]], "relaxed_in": "r²SCAN", "starting_structure": "a calculated one from the Alexandria database"}, "values": {"magnetic_order": "ferromagnetic", "kind_of_order_is_decided_in_this_method": false, "net_moment_μB_per_formula_unit": 1.53, "magnetisation_T": 0.094, "site_moments_μB": {"Sc1": 0.05, "Ti": 1.03, "Au2": 0.05}, "spin_polarisation_at_fermi_level_percent": 6, "with_spin_orbit": {"sizes_of_spin_moments_μB": {"Ti": 1.02}, "net_spin_moment_μB_per_formula_unit": 1.46}, "without_it_on_the_same_k_points": {"sizes_of_spin_moments_μB": {"Ti": 1.03}, "net_spin_moment_μB_per_formula_unit": 1.46}, "list_of_orders": [{"order": "parallel spins", "energy_meV_per_magnetic_atom": 0}, {"order": "spins opposed in none of the Ti–Ti pairs at 3.38 Å, none at 4.78 Å and all at 16.60 Å", "energy_meV_per_magnetic_atom": 0.6}, {"order": "spins opposed in 1/4 of the Ti–Ti pairs at 3.38 Å, half at 4.78 Å and none at 16.60 Å", "energy_meV_per_magnetic_atom": 27}, {"order": "spins opposed in half of the Ti–Ti pairs at 3.38 Å, all at 4.78 Å and none at 16.60 Å", "energy_meV_per_magnetic_atom": 39}, {"order": "spins opposed in all of the Ti–Ti pairs at 3.38 Å, none at 4.78 Å and all at 16.60 Å", "energy_meV_per_magnetic_atom": 114}]}, "ground_state": {"method": "r²SCAN", "program": "dft", "energy_above_hull_meV_per_atom": 42}, "notes_on_the_results": {"notes": ["By their coarse meshes of k-points, the list's energies can be several meV off.", "The magnetic order is undecided, since the lowest states are too close to rank with confidence. One of them has opposed spins and no net moment, and the values are for another.", "This is the lowest state found from nine collinear starts. The list's distances and energies, per Ti, are from rougher runs with fewer k-points, on the structure relaxed from parallel spins. With the full k-points, and relaxed only where that promised a gain, the best other state lies within 0.1 meV per Ti of it. The list leaves out further states, from +41 up."]}}